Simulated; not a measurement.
{"step": "CH3N(C)CH* → CH3NC* + CH*", "face": "W(110)", "about": "Part of a network of reactions for the thermal atomic layer deposition of W on itself. The slab was cut from the crystal at rev-vdW-DF2's lattice (a = 3.172 Å), and is 6.7 Å thick, with its lowest 50% of atoms held. In rev-vdW-DF2's tests of this slab with Cl, CO and an adatom, a finer k-mesh than the energies' moved an energy of adsorption by up to 0.04 eV (2.1%), a wider cell (where the site was the same) by 0.010 eV (0.5%), and more held layers by 0.02 eV (0.8%), where the percentages are of those energies' mean size.", "method": "Plane-wave PAW DFT in our DFT code. rev-vdW-DF2 made the structures and vibrations, from starts that learned potentials proposed, and r²SCAN+rVV10, optB88-vdW and RPBE are single points on those structures. optB88-vdW is close kin to rev-vdW-DF2, so their agreement shows little, and RPBE has no dispersion, so it binds large fragments too weakly. A star marks what is adsorbed. Each fragment is alone in its cell on a clean face, where a film that grows is crowded and rough. Energies are electronic, with no zero-point energy unless they say so. The slab is W64, with its lowest 32 atoms held, in a cell of 1.14 nm² by 25 Å, with a dipole correction. Its k-mesh is 3×3 for structures and 3×3 for energies, which are extrapolated from a Gaussian smearing of 0.2 eV. Each energy had a search for lower electronic states. rev-vdW-DF2's also tested for a magnet, and the other methods have spin only where it found one. Wavenumbers are with the slab held still, so by the reduced mass the stretch of a bond to one of its atoms is too low, by up to about half where that atom is much the lighter. Reactants and products are each at their lowest found, and apart, from runs that aren't among those timed here. Atoms count as bonded within 1.22 times the sum of their covalent radii plus 0.1 Å, and hollows of different stacking aren't told apart.", "search": "The learned potential PET-MAD began 18 scans and 40 guesses with the bonds half made, and refined the lowest, which it also tried at 24 other places. Another learned potential climbed from 32 copies of the lowest tops. DFT tried 2 of the lowest paths, and a lower one may exist. Moves between sites and conformers are taken to be faster than the step. One calculator jumped between all these structures, which is the likely cause of any warning on its trajectory's energy.", "known_errors": ["Against 15 barriers of small molecules on Ru, Rh, Ir and NiAl, derived from measurements (three are those of functionals that match molecular beams, one of them RPBE), the mean absolute error was 0.41 eV (46% of the mean size) in rev-vdW-DF2, 0.50 (55%) in r²SCAN+rVV10, 0.35 (39%) in optB88-vdW and 0.16 (18%) in RPBE. On average rev-vdW-DF2 put the 7 from the gas 0.56 eV (77%) too low, the 5 splittings on the surface 0.29 eV (31%) too low and the 3 recombinations 0.28 eV (22%) too high. In rev-vdW-DF2, 29 differences between them of over 0.2 eV (0.87 on average) were 58% off, and 86% had the right sign. So rev-vdW-DF2 missed our pass mark (0.2 eV and 25%, with differences under 50% off and 85% right in sign). RPBE met it. Trends between faces are barely tested. No measured case had a halogen, a precursor or a large ligand, or was on Mo or a silicide.", "A random 162 steps were searched again on PET-MAD alone, about three times as hard and from another seed. In rev-vdW-DF2 its top was over 0.1 eV lower (about 14% of a typical barrier) in 24, and that much higher in 11. Only 10 of the lower ones were converged saddles that lead to the products, and those were at most 0.5 eV lower.", "As a test of the program alone, VASP made r²SCAN+rVV10 single points on the same structures for 1099 steps of smaller fragments without spin. Its barriers differed from our DFT code's by a mean 0.004 eV (0.6% of their mean size), and by at most 0.03."], "outcome": "The top is a saddle that was converged on DFT's forces, with a negative curvature along its mode. DFT relaxations from its two sides gave the structures before and after it. Those could stop at 0.05 eV/Å, so either may be a shelf and no true minimum.", "top_above_the_reactants_eV": {"rev-vdW-DF2": 0.52, "r²SCAN+rVV10": 0.54, "optB88-vdW": 0.53, "RPBE": 0.52, "range": "0.02 eV, 4% of their mean size (0.02 eV without RPBE)"}, "reaction_energy_eV": {"rev-vdW-DF2": -1.41, "r²SCAN+rVV10": -1.72, "optB88-vdW": -1.38, "RPBE": -1.43, "range": "0.34 eV, 23% of their mean size (0.34 eV without RPBE)", "signs": "agree"}, "rates": {"about": "By transition-state theory, at kT/h over the highest in free energy of the top and the two sides, with no tunnelling, diffusion or count of equivalent paths. Where two fragments meet, a constant is per site, and is to be multiplied by both coverages. The adsorbate's atoms vibrate harmonically on a rigid slab, with imaginary modes and those under 50 cm⁻¹ raised to that, which understates the entropy of what is loosely bound.", "°C": [200, 300, 400], "forward": {"rev-vdW-DF2_zero_point_change_to_the_top_eV": -0.11, "rev-vdW-DF2_prefactor_over_the_top_at_300_°C_per_s": "1.5e+13", "log10_rate_constant_per_s": {"rev-vdW-DF2": [8.7, 9.5, 10.1], "r²SCAN+rVV10": [8.5, 9.4, 10.0], "optB88-vdW": [8.6, 9.5, 10.1], "RPBE": [8.6, 9.5, 10.1], "range": [0.2, 0.1, 0.1], "range_without_RPBE": [0.2, 0.1, 0.1]}}, "backward": {"rev-vdW-DF2_zero_point_change_to_the_top_eV": -0.01, "rev-vdW-DF2_prefactor_over_the_top_at_300_°C_per_s": "2.6e+12", "log10_rate_constant_per_s": {"rev-vdW-DF2": [-8.0, -4.5, -1.9], "r²SCAN+rVV10": [-11.5, -7.3, -4.3], "optB88-vdW": [-7.8, -4.2, -1.8], "RPBE": [-8.3, -4.7, -2.1], "range": [3.7, 3.1, 2.5], "range_without_RPBE": [3.7, 3.1, 2.5]}}}, "in_rev-vdW-DF2": {"apart": {"CH3N(C)CH*": "C to 3 W; N to 1 W; C to 2 W", "CH*": "C to 4 W", "CH3NC*": "C to 3 W; N to 3 W"}, "along_the_path": {"before": {"eV_against_the_top_on_the_structures_mesh": -0.52, "parting_N2–C3_Å": 1.42, "bonded": "C to 3 W; N to 1 W; C to 2 W"}, "top": {"eV_against_the_top_on_the_structures_mesh": 0.0, "parting_N2–C3_Å": 1.88, "bonded": "C to 3 W (×2); N to 1 W"}, "after": {"eV_against_the_top_on_the_structures_mesh": -1.76, "parting_N2–C3_Å": 3.5, "bonded": "C to 3 W; N to 2 W; C to 4 W"}}, "at_the_top": {"bonds_to_the_slab_Å": {"C1–W(s)": [2.06, 2.16, 2.24], "N2–W(s)": [2.1], "C3–W(s)": [2.09, 2.24, 2.35]}, "own_bonds_Å": {"C1–N2": 1.37, "N2–C3": 1.88, "C3–H4": 1.1, "N2–C5": 1.45, "C5–H6": 1.1, "C5–H7": 1.1, "C5–H8": 1.1}, "bader_charge_e": -1.67, "bader_charges_e": {"C1": -0.4, "N2": -1.04, "C3": -0.74, "H4": 0.07, "C5": 0.34, "H6": 0.03, "H7": 0.04, "H8": 0.03}, "work_function_eV": {"clean": 5.02, "with_it": 4.52}, "d_band_centre_of_the_bonded_atoms_when_clean_eV": 0.0, "largest_move_of_a_slab_atom_Å": 0.11, "wavenumbers_cm-1": "502i 110 158 202 272 331 361 402 422 551 576 599 887 923 1062 1116 1239 1384 1418 1429 2912 2977 2980 3023", "structure_Å": "C1 0.00 0.00 1.39; N2 -0.15 -1.19 2.05; C3 1.05 -2.51 1.47; H4 1.07 -3.09 2.41; C5 -0.94 -1.42 3.25; H6 -0.42 -0.99 4.12; H7 -1.93 -0.94 3.14; H8 -1.08 -2.50 3.39; W(s) -0.49 -1.72 0.04; W(s) -1.42 0.95 0.07; W(s) 1.36 0.85 0.08; W(s) 0.47 -4.29 0.04; W(s) 2.37 -1.73 0.05"}}, "run_times": ["a search for a fragment's poses with the learned potential PET-MAD (72 atoms): 624 s on 16 vCPUs (Intel Xeon).", "a search for a step's saddles with the learned potential PET-MAD (72 atoms): 287 s on 16 vCPUs (Intel Xeon).", "rev-vdW-DF2 search for a saddle and its ends in our DFT code, with the learned potential PET-MAD choosing the steps (72 atoms): 1,563 s on 16 vCPUs (Intel Xeon).", "rev-vdW-DF2 relaxation of a slab in our DFT code (64 atoms): 78 s on 16 vCPUs (Intel Xeon).", "rev-vdW-DF2 single point on a slab in our DFT code, with a search for lower electronic states, 3 runs (64 to 72 atoms): 122 to 346 s each on 16 vCPUs (AMD EPYC, Intel Xeon).", "r²SCAN+rVV10 single point on a slab in our DFT code, with a search for lower electronic states, 2 runs (64 to 72 atoms): 151 to 222 s each on 16 vCPUs (AMD EPYC).", "optB88-vdW single point on a slab in our DFT code, with a search for lower electronic states, 2 runs (64 to 72 atoms): 45 to 106 s each on 16 vCPUs (AMD EPYC, Intel Xeon).", "RPBE single point on a slab in our DFT code, with a search for lower electronic states, 2 runs (64 to 72 atoms): 29 to 163 s each on 16 vCPUs (AMD EPYC, Intel Xeon).", "searches for saddles and their ends with a learned potential, and not DFT (72 atoms): 18 s on one shared H100.", "rev-vdW-DF2 force constants of an adsorbate by finite differences in our DFT code, 2 runs (72 atoms): 700 to 1,751 s each on 16 vCPUs (AMD EPYC, Intel Xeon)."]}